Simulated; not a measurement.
{"formula": "LiV(PO4)F", "space_group": "P-1", "property": "magnetic ground state among collinear orders", "method": {"name": "r²SCAN+U (U = 1 eV on V)", "program": "dft", "known_error": "On oxides and halides with a U in our tests, it told rightly whether a magnet has a net moment or is an antiferromagnet in 158 of 184, missed measured ordered moments by 0.3 μB on average, and gave an order to 10 of 11 that really have none. Its competing phases and elements may have used any of our builds. Put on one zero, their energies agreed within 0.13 meV per atom in nine of ten, but about one magnetic run in fifty ended in another state."}, "notes": ["The moments are spins alone, and a site's is that within a sphere whose radius is about 0.4 of its atom's shortest bond.", "A label such as V1 counts that element's sites, in the structure's order.", "A crystal with this formula and space group has been made, but this one began from another, predicted structure, and needn't have the same arrangement of atoms.", "In our tests on oxides, the gap in r²SCAN with a U missed measured ones by 0.5 eV on average, and was about as often too wide as too narrow."], "caution": "Some of these results are doubtful; see the notes after them.", "values": {"magnetic_order": "antiferromagnetic", "kind_of_order_is_decided_in_this_method": true, "net_moment_μB_per_formula_unit": 0.0, "site_moments_μB": {"V1": [1.54, -1.54], "V2": [1.56, -1.56]}, "list_of_orders": [{"order": "the ground state's order (spins opposed in all of the V1–V2 pairs at 3.66 Å, all of the V1–V1 pairs at 5.16 Å and all at 5.33 Å)", "energy_meV_per_magnetic_atom": -1.6}, {"order": "spins opposed in all of the V1–V2 pairs at 3.66 Å, all of the V1–V1 pairs at 5.16 Å and none at 5.33 Å", "energy_meV_per_magnetic_atom": -1.4}, {"order": "spins opposed in all of the V1–V2 pairs at 3.66 Å, none of the V1–V1 pairs at 5.16 Å and all at 5.33 Å", "energy_meV_per_magnetic_atom": -1.0}, {"order": "parallel spins", "energy_meV_per_magnetic_atom": 0}]}, "structure": {"cell": {"a": 5.159, "b": 5.333, "c": 7.315, "alpha": 108, "beta": 107.87, "gamma": 98.78}, "sites": [["Li", "2i", 0.2827, 0.6332, 0.2965], ["V", "1a", 0, 0, 0], ["V", "1b", 0, 0, 0.5], ["P", "2i", 0.3199, 0.6505, 0.7468], ["O", "2i", 0.0946, 0.6672, 0.8441], ["O", "2i", 0.2711, 0.7921, 0.5891], ["O", "2i", 0.3064, 0.3484, 0.6327], ["O", "2i", 0.3809, 0.2278, 0.0866], ["F", "2i", 0.1124, 0.9077, 0.2541]], "relaxed_in": "r²SCAN+U (U = 1 eV on V)", "starting_structure": "a calculated one from the Open Quantum Materials Database"}, "ground_state": {"method": "r²SCAN+U", "program": "dft", "energy_above_hull_meV_per_atom": 0}, "notes_on_the_results": {"notes": ["By their coarse meshes of k-points, the list's energies can be several meV off.", "Spins are opposed in all of the V1–V2 pairs at 3.66 Å and in all of the V1–V1 pairs at 5.16 Å. The spins form alternating (−1 1 2) layers, 2.5 Å apart.", "This is the lowest state found from 13 collinear starts. The list's distances and energies, per V, are from rougher runs with fewer k-points, on the structure relaxed from parallel spins. With the full k-points, and relaxed only where that promised a gain, this state lies 1.6 meV per V below parallel spins. Relaxing this order promised next to no gain, so its structure is the one to which the parallel start relaxed. The list leaves out further states, from −0.3 up.", "The electrons with a U may settle in several states, and this is the lowest that a search found in this cell."]}}